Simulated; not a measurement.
{"formula": "C2H7K2NO13V2", "space_group": "P-1", "property": "spin–orbit splittings at the band edges", "method": {"name": "r²SCAN with spin–orbit coupling", "program": "dft", "known_error": "In our tests on 11 semiconductors with no atom heavier than tellurium, r²SCAN's split-off energies were typically 5% under the measured ones (in Carrier and Wei, arXiv:cond-mat/0403409), while its gaps are usually too narrow, and its spin splittings have had only one test against measurement (Sakano et al., arXiv:1205.3005)."}, "notes": ["The bands, and so the gap, were made self-consistent with spin–orbit coupling, with no atom moved.", "The crystal has an inversion, which with time reversal keeps every level twofold, so no band's spins are split.", "The remaining notes are on the crystal's structure and ground state.", "In our tests on oxides, the gap in r²SCAN with a U missed measured ones by 0.5 eV on average, and was about as often too wide as too narrow."], "values": {"r²SCAN_gap_without_the_coupling_eV": 2.78, "r²SCAN_gap_with_the_coupling_eV": 2.78, "valence_top_at": "Γ", "conduction_bottom_at": "Γ", "valence_spin_splitting_meV": 0, "valence_spin_splitting_coefficient_α_eV_Å": 0, "conduction_spin_splitting_meV": 0, "conduction_spin_splitting_coefficient_α_eV_Å": 0}, "structure": {"cell": {"a": 7.538, "b": 7.839, "c": 11.692, "alpha": 71.99, "beta": 72.96, "gamma": 65.67}, "sites": [["K", "2i", 0.2096, 0.4505, 0.0752], ["K", "2i", 0.2805, 0.2205, 0.5131], ["V", "2i", 0.1839, 0.6331, 0.6278], ["V", "2i", 0.3166, 0.8018, 0.8109], ["C", "2i", 0.2842, 0.7644, 0.23], ["C", "2i", 0.4601, 0.5839, 0.2543], ["O", "2i", 0.0246, 0.4853, 0.7117], ["O", "2i", 0.0419, 0.8756, 0.833], ["O", "2i", 0.0872, 0.3158, 0.3316], ["O", "2i", 0.1356, 0.8983, 0.5776], ["O", "2i", 0.1363, 0.6758, 0.8281], ["O", "2i", 0.1747, 0.2395, 0.9476], ["O", "2i", 0.2519, 0.5788, 0.4949], ["O", "2i", 0.2877, 0.059, 0.7495], ["O", "2i", 0.3277, 0.7972, 0.611], ["O", "2i", 0.3528, 0.7525, 0.9486], ["O", "2i", 0.4087, 0.4109, 0.7025], ["O", "2i", 0.4588, 0.443, 0.2241], ["O", "2i", 0.4905, 0.9362, 0.7159], ["N", "2i", 0.2487, 0.8988, 0.3052], ["H", "2i", 0.1124, 0.157, 0.0119], ["H", "2i", 0.1141, 1.0077, 0.2955], ["H", "2i", 0.1532, 0.7258, 0.2496], ["H", "2i", 0.2386, 0.8291, 0.396], ["H", "2i", 0.3109, 0.832, 0.1328], ["H", "2i", 0.225, 0.1823, 0.8761], ["H", "2i", 0.3587, 0.9585, 0.2824]], "relaxed_in": "r²SCAN+U+rVV10 (U = 1 eV on V)", "starting_structure": "a measured one from the Crystallography Open Database"}, "ground_state": {"method": "r²SCAN+U+rVV10", "program": "dft", "energy_above_hull_meV_per_atom": 447, "magnetic_order": "none"}, "notes_on_the_results": {"notes": ["Without the coupling, neither edge is a threefold level that lies clear of the other bands, so no split-off energy is given."]}, "run_times": {"this_property": ["r²SCAN single point, 2 runs (54 atoms): 18 s (18 k-points) and 49 s (80 k-points) on 16 vCPUs (Intel Xeon).", "r²SCAN single point with band energies, 2 runs (54 atoms, 18 k-points): 15 s (bands at 9 k-points) and 52 s (bands at 88 k-points) on 16 vCPUs (Intel Xeon).", "r²SCAN+SOC single point with band energies (54 atoms, 18 k-points, with a search for the band edges over many further k-points): 29 s on 16 vCPUs (AMD EPYC).", "Together these used 43 vCPU-minutes."]}}